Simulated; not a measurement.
{"formula": "Sr3CaCu", "space_group": "P2_1/m", "property": "plasma frequency and Fermi velocity", "method": {"name": "r²SCAN", "program": "The DFT code and BoltzTraP2 26.3.1", "known_error": "In our tests on 28 metals, its plasma frequencies missed the measured ones by 13% in the median and were mostly too high, most of all in the magnets Fe and FeSn, at 1.7 and 2.6 times the measured."}, "notes": ["BoltzTraP2 interpolated the bands from 976 irreducible k-points. The sums over the Fermi surface are at 300 K, without spin–orbit coupling. The plasma frequency is Drude's, unscreened. All electrons are taken to have one mean free path λ, which isn't calculated. Correlations that make electrons heavier are left out.", "These are the figures of the magnetic order that is given, and can change much with that order.", "The remaining notes are on the crystal's structure and ground state.", "r²SCAN can give a metal moments that are too large, or that the real one lacks, and can choose the wrong order."], "caution": "The crystal's structure or ground state is in some doubt; see the notes after the results.", "values": {"plasma_frequency_eV": 2.08, "rms_fermi_velocity_1e5_m_per_s": 3.18, "resistivity_times_mean_free_path_1e-16_ohm_m2": 39.8, "lowest_plasma_frequency_eV": 1.92, "highest_plasma_frequency_eV": 2.3, "resistivity_times_mean_free_path_along_best_axis_1e-16_ohm_m2": 35.1, "resistivity_times_mean_free_path_along_worst_axis_1e-16_ohm_m2": 43.0, "spin_polarisation_of_current_percent": -1}, "structure": {"cell": {"a": 10.203, "b": 4.329, "c": 11.02, "beta": 116.57}, "sites": [["Sr", "2e", 0.0246, 0.25, 0.1749], ["Sr", "2e", 0.6206, 0.25, 0.7675], ["Sr", "2e", 0.7602, 0.25, 0.458], ["Ca", "2e", 0.3259, 0.25, 0.8996], ["Cu", "2e", 0.4348, 0.25, 0.4609]], "relaxed_in": "r²SCAN", "starting_structure": "a calculated one from the Alexandria database"}, "ground_state": {"method": "r²SCAN", "program": "dft", "energy_above_hull_meV_per_atom": 62, "magnetic_order": "ferromagnetic", "kind_of_order_is_decided_in_this_method": false}, "notes_on_the_results": {"notes": ["The plasma frequency is 2.30 eV at 10° from c, 1.98 at 10° from the normal to the bc plane and 1.92 along b, with a root mean square of 2.08.", "The resistivity times λ is 35.1 × 10⁻¹⁶ Ω m² at 11° from the normal to the ab plane, 42.1 at 11° from a and 43.0 along b, with a harmonic mean of 39.8.", "The mean plasma frequency is 1.46 eV for the majority spin and 1.47 eV for the minority spin, which add in squares. In these sums the two spins have 0.41 and 0.30 states per eV and atom, with root-mean-square velocities of 2.94 and 3.49 × 10⁵ m/s. With one relaxation time, the current's spin polarisation is 1%, in favour of the minority spin.", "The remaining notes are on the crystal's structure and ground state.", "The magnetic order is undecided, since no order with opposed spins was tried."]}, "run_times": {"this_property": ["r²SCAN single point with band energies, 8 runs (10 atoms, 240 k-points, spin-polarised): from 72 s (bands at 52 k-points) to 2.1 min (bands at 488 k-points) on 16 vCPUs, summing to 13 min.", "BoltzTraP2, band interpolation and Boltzmann transport, 4 runs (10 atoms): from 6 s (16 bands, 144 irreducible k-points) to 9 s (16 bands, 976 irreducible k-points) on 4 vCPUs (AMD EPYC), summing to 31 s.", "Together these used 3.4 vCPU-hours."]}}